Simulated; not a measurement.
{"formula": "Ba2P7Br", "space_group": "P2_1/m", "property": "electric field gradients and quadrupole couplings", "method": {"name": "r²SCAN+rVV10", "program": "dft", "known_error": "In our tests on 74 crystals, 83 quadrupole couplings of various elements lay typically 10% from the measured ones, and within 25% four times in five, though small ones can be far off."}, "notes": ["The gradients are for atoms at rest. Vzz is the tensor's principal value of largest size. A coupling is the size of eQVzz/h, for the isotope's tabulated quadrupole moment Q (Stone, IAEA, INDC(NDS)-0833, 2021). A site's number counts its element's sites in the structure's order.", "The remaining notes are on the crystal's structure and ground state.", "The gap in r²SCAN+rVV10 is typically 20 to 30% too narrow, by our tests."], "caution": "Some of these results are doubtful; see the notes after them.", "structure": {"cell": {"a": 6.323, "b": 6.851, "c": 11.892, "beta": 95.88}, "sites": [["Ba", "2e", 0.0666, 0.25, 0.352], ["Ba", "2e", 0.2869, 0.25, 0.9543], ["P", "2e", 0.4921, 0.25, 0.551], ["P", "2e", 0.8313, 0.25, 0.5929], ["P", "2e", 0.8328, 0.25, 0.7767], ["P", "4f", 0.3588, 0.079, 0.687], ["P", "4f", 0.3735, 0.5045, 0.1961], ["Br", "2e", 0.8459, 0.25, 0.0853]], "relaxed_in": "r²SCAN+rVV10", "starting_structure": "a calculated one from the Materials Project"}, "values": {"sites": {"Ba1": {"Vzz_1e21_V_per_m2": 2.79, "asymmetry": 0.48, "isotope": "137Ba", "quadrupole_coupling_size_MHz": 15.9, "highest_NQR_line_MHz": 8.26}, "Ba2": {"Vzz_1e21_V_per_m2": -4.4, "asymmetry": 0.66, "isotope": "137Ba", "quadrupole_coupling_size_MHz": 25.1, "highest_NQR_line_MHz": 13.4}, "P1": {"Vzz_1e21_V_per_m2": -8.43, "asymmetry": 0.37}, "P2": {"Vzz_1e21_V_per_m2": 10.7, "asymmetry": 0.89}, "P3": {"Vzz_1e21_V_per_m2": -9.43, "asymmetry": 0.08}, "P4": {"Vzz_1e21_V_per_m2": -7.25, "asymmetry": 0.72}, "P5": {"Vzz_1e21_V_per_m2": 10.0, "asymmetry": 0.88}, "Br": {"Vzz_1e21_V_per_m2": -3.82, "asymmetry": 0.55, "Vzz_axis": "towards a neighbouring P", "isotope": "79Br", "quadrupole_coupling_size_MHz": 28.5, "highest_NQR_line_MHz": 14.9}}}, "ground_state": {"method": "r²SCAN+rVV10", "program": "dft", "energy_above_hull_meV_per_atom": 0, "magnetic_order": "none"}, "notes_on_the_results": {"notes": ["By Löwdin's projections, Br's p orbital along the axis of Vzz holds 1.82 electrons, and the two across it 1.80 each on average. These counts move charge from anions to cations, so they compare only between sites with like neighbours, and to about 0.03 electron. In our tests an imbalance of under 0.2 electron followed the gradient poorly.", "Where the asymmetry is near 1, Vzz's sign and axis say little."]}, "run_times": {"this_property": ["r²SCAN+rVV10 single point with electric field gradients (20 atoms, 80 k-points): 9 s on 16 vCPUs (AMD EPYC).", "r²SCAN+rVV10 single point (20 atoms, 80 k-points): 17 s on 16 vCPUs (AMD EPYC).", "Together these used 6.9 vCPU-minutes."]}}